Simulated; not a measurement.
{"formula": "BaFe2Nb2(PO4)6", "space_group": "R3", "property": "band gap and magnetic moments under pressure", "method": {"name": "r²SCAN+U (U = 2.5 eV on Fe), from cells of slightly less and more volume with the shape and atoms relaxed, at 0 K", "program": "dft", "known_error": "In our tests of r²SCAN on nine mostly stiff crystals without moments, the gap's dE/d ln V was on average 1.0 eV from the measured one and its dE/dP 7 meV per GPa, though a soft crystal's error per GPa can be many times that, and those tests say nothing of a magnet's slopes."}, "notes": ["The remaining notes are on the crystal's structure and ground state.", "In our tests on oxides, the gap in r²SCAN with a U missed measured ones by 0.5 eV on average, and was about as often too wide as too narrow.", "r²SCAN+U can choose the wrong magnetic order, or give one to a crystal that really has none."], "caution": "Some of these results are doubtful; see the notes after them.", "structure": {"cell": {"a": 8.392, "c": 23.527}, "sites": [["Ba", "3a", 0, 0, -0.0006], ["Fe", "3a", 0, 0, 0.1477], ["Fe", "3a", 0, 0, 0.6463], ["Nb", "3a", 0, 0, 0.3474], ["Nb", "3a", 0, 0, 0.8472], ["P", "9b", 0.0068, 0.2898, 0.7444], ["P", "9b", 0.0068, 0.721, 0.2462], ["O", "9b", -0.0014, 0.8151, 0.9012], ["O", "9b", 0.0684, 0.2184, 0.3933], ["O", "9b", 0.0314, 0.8255, 0.1922], ["O", "9b", 0.0841, 0.2271, 0.6969], ["O", "9b", 0.1807, 0.73, 0.2657], ["O", "9b", 0.136, 0.4913, 0.7573], ["O", "9b", 0.1587, 0.4658, 0.4662], ["O", "9b", 0.1914, 0.7422, 0.9626]], "relaxed_in": "r²SCAN+U (U = 2.5 eV on Fe)", "starting_structure": "a calculated one from the Materials Project"}, "values": {"gap_slope_with_pressure_meV_per_GPa": null, "gap_slope_with_log_volume_eV": null, "least_direct_gap_slope_with_log_volume_eV": -0.55, "log_moment_slope_with_log_volume": -0.02, "hydrostatic_bulk_modulus_GPa": 55.8}, "ground_state": {"method": "r²SCAN+U", "program": "dft", "energy_above_hull_meV_per_atom": 17, "band_gap_eV": 3.04, "magnetic_order": "ferrimagnetic"}, "notes_on_the_results": {"notes": ["With 2% less and more volume (steps of 0.02 in ln V), and the shape and atoms relaxed, in the same magnetic order, the pressure changes by +1.07 and −1.16 GPa, which is a bulk modulus of 55.8 GPa. Each 1% of volume changes a by 0.47% and c by 0.07%.", "The r²SCAN+U gap changes by +3 meV when squeezed and by −17 meV when stretched. Those make no single slope. The squeezed side alone gives a dE/d ln V of −0.17 eV and the stretched side −0.84, and neither counts as a result.", "The least direct gap changes by +9 meV when squeezed and by −13 meV when stretched, so its dE/d ln V is −0.55 eV and its dE/dP is 9.8 meV per GPa.", "The integral of the spin density's size, which is 0.28 μB per atom, changes by +0.05% when squeezed and by −0.04% when stretched, so d ln m/d ln V is −0.02.", "A slope of under 1 eV in the volume is within the method's error, so even its sign is unsure.", "The remaining notes are on the crystal's structure and ground state.", "The crystal lies 17 meV per atom above another structure of this formula, one from the Materials Project in space group P2_1/c.", "Its opposed Fe moments are equal, as in an antiferromagnet, and it counts as ferrimagnetic only because no symmetry relates their sites."]}, "run_times": {"this_property": ["r²SCAN+U relaxation in a fixed cell, 5 runs (35 atoms, 98 k-points, spin-polarised): from 88 s (4 steps) to 2.4 min (7 steps) on 16 vCPUs (AMD EPYC), summing to 9.9 min.", "r²SCAN+U single point with band energies, 3 runs (35 atoms, 98 k-points, bands at 32 k-points, spin-polarised): 57 to 66 s each on 16 vCPUs (AMD EPYC), summing to 3.0 min.", "Together these used 3.4 vCPU-hours."]}}